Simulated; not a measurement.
{"formula": "NbVO4", "space_group": "C2/m", "property": "band gap", "method": {"name": "HSE06, without phonons or spin–orbit coupling", "program": "dft", "known_error": "In our tests on seven magnetic oxides of Ti or V, HSE06's gap was 0.9 to 2.2 eV wider than the measured one."}, "notes": ["Whether the gap is direct is judged in the zone of the magnetic cell, which is twice as large as the crystal's primitive cell and folds its bands.", "Excitations within a partly filled d shell can absorb light far below this gap.", "The remaining notes are on the crystal's structure and ground state.", "r²SCAN+U can choose the wrong magnetic order, or give one to a crystal that really has none."], "values": {"band_gap_eV": 2.88, "gap_type": "indirect, but nearly direct", "least_direct_gap_eV": 2.89, "sizes_of_the_largest_moments_within_atomic_spheres_μB": {"V": 1.49}}, "structure": {"cell": {"a": 12.576, "b": 3.825, "c": 6.707, "beta": 107.75}, "sites": [["Nb", "4i", 0.1028, 0, 0.229], ["V", "4i", 0.1998, 0, 0.812], ["O", "4i", 0.0537, 0, 0.8631], ["O", "4i", 0.1398, 0, 0.5104], ["O", "4i", 0.2559, 0, 0.1423], ["O", "4i", 0.3646, 0, 0.7974]], "relaxed_in": "r²SCAN+U (U = 1 eV on V)", "starting_structure": "a calculated one from the Alexandria database"}, "ground_state": {"method": "r²SCAN+U", "program": "dft", "energy_above_hull_meV_per_atom": 0, "band_gap_eV": 1.48, "magnetic_order": "antiferromagnetic"}, "run_times": {"this_property": ["HSE06 single point with band energies (24 atoms, 24 k-points, bands at 6 k-points, spin-polarised): 80 s on 16 vCPUs (AMD EPYC)."]}}